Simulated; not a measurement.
{"formula": "CoSn", "space_group": "P6/mmm", "property": "relaxed structure and formation energy", "method": {"name": "r²SCAN", "program": "dft", "known_error": "On magnetic metals in our tests, it missed measured formation enthalpies by 0.08 eV per atom and volumes by 2% on average."}, "notes": ["A learned potential took the relaxation's first steps, and DFT finished it. No distortion of lower symmetry was looked for, except any that an order of spins or orbitals brings, so the crystal may be unstable against one.", "The hull is built from a list of measured and predicted phases of these elements, in the same method. Most of those were relaxed by a learned potential and then loosely by DFT, which in a few left the potential's cell as it was.", "In our tests the cohesive energies of 22 transition metals missed by 0.4 eV per atom on average, and a compound carries its elements' errors in proportion.", "The states at the Fermi level are averaged over about 0.1 eV.", "A label such as Sn1 counts that element's sites, in the structure's order.", "The formation energy is relative to ferromagnetic fcc Co (lower in r²SCAN than its usual form) and grey Sn.", "r²SCAN puts the magnetic metals Cr, Fe and Co too low in energy beside many of their compounds, so one that has been made can seem unstable, most of all where that element is among its competing phases. In our tests, the formation energies of CoSb, Co₂P, Zr₂Co, HfCo₂, FeGe, FeSi and Cr₃Si lay about 0.1 to 0.2 eV per atom above measured ones, but those of Pt's alloys with Cr or Fe (CrPt₃, FePt, FePt₃ and Fe₃Pt) lay about as far below. r²SCAN puts grey tin, the reference for Sn, about 0.1 eV per atom too far below white tin, the metal (against the real difference in Mehl et al., arXiv:2010.07168). So a metal's formation energy can be about 0.1 eV too high for each Sn atom, as our fit to measured intermetallics also finds, with a wide scatter. That changes its energy above the hull only where elemental Sn is a competing phase.", "r²SCAN can give a metal moments that are too large, or that the real one lacks, and can choose the wrong order."], "caution": "Some of these results are doubtful; see the notes after them.", "structure": {"cell": {"a": 5.256, "c": 4.289}, "sites": [["Co", "3f", 0.5, 0, 0], ["Sn", "1a", 0, 0, 0], ["Sn", "2d", "1/3", "2/3", 0.5]], "relaxed_in": "r²SCAN", "before_relaxation": {"source": "a calculated one from the Materials Project", "space_group": "P6/mmm", "cell": {"a": 5.246, "c": 4.188}, "sites": [["Co", "3f", 0.5, 0, 0], ["Sn", "1a", 0, 0, 0], ["Sn", "2d", "1/3", "2/3", 0.5]]}}, "values": {"formation_energy_eV_per_atom": 0.052, "energy_above_hull_meV_per_atom": 52, "cohesive_energy_eV_per_atom": 3.94, "band_gap_eV": 0.0, "states_at_fermi_level_per_eV_per_atom": 0.51, "unenhanced_sommerfeld_coefficient_mJ_per_K2_per_mol_of_atoms": 1.2, "density_g_per_cm3": 8.62, "volume_Å3_per_atom": 17.1, "magnetic_order": "antiferromagnetic", "kind_of_order_is_decided_in_this_method": true, "net_moment_μB_per_formula_unit": 0.0, "dimensions_of_bonding": 3, "is_polar": false, "nearest_neighbours_Å": {"Co–Sn": 2.63}, "neighbours": {"Co": "6 Sn at 2.63 Å and 4 Co at 2.63 Å", "Sn1": "6 Co at 2.63 Å", "Sn2": "6 Co at 2.63 Å and 3 Sn at 3.03 Å"}, "lowest_mixture_of_other_formulas": [{"formula": "Co", "share_of_atoms": 0.5}, {"formula": "Sn", "share_of_atoms": 0.5}], "energy_above_that_mixture_meV_per_atom": 52}, "measured": ["Measurements find no magnetic order, by magnetic susceptibility, on a single crystal (Liu et al., arXiv:2001.11738, 2020).", "The measured resistivity is 120 μΩ cm, in the basal plane, at an unstated temperature, on a single crystal (quoted by Nakatani et al., arXiv:2508.21711, 2025).", "Measured: band gap 0 eV (metallic, no gap).", "Measured: formation enthalpy -7 kcal/mol, or -0.152 eV/atom (298 K).", "Measured: formation enthalpy -7 kcal/mol (298 K)."], "notes_on_the_results": {"notes": ["Learned potentials relaxed some other structures of this formula and put them higher, and DFT didn't calculate them, so one may still be lower. The nearest are in space groups Pbam, C2/m and P6_3/mmc, and are estimated to lie about 25, 25 and 50 meV per atom higher.", "The relaxed crystal is itself among the listed phases, one from the Materials Project, and the Materials Project or the COD lists a sample in its space group.", "A non-collinear magnetic order, of which none was calculated, is likely to be lower.", "In its magnetic order, a distortion strains the crystal by up to 1.6% and shifts atoms by up to 0.02 Å, which is averaged out in the structure that is given.", "Its bands and formation energy have no values with spin–orbit coupling, since the further runs for that didn't find the crystal's magnetic state again. Those runs have no gap, with the coupling or without it."]}, "run_times": {"relaxation_and_ground_state": ["r²SCAN single point, 14 runs: from 10 s (6 atoms, 640 k-points, light settings) to 3.3 min (6 atoms, 640 k-points, spin-polarised, light settings) on 4 vCPUs, summing to 7.9 min.", "r²SCAN single point, 7 runs (12 atoms, spin-polarised): from 9 s (320 k-points, light settings) to 92 s (384 k-points, light settings) on 16 vCPUs (AMD EPYC), summing to 4.5 min.", "r²SCAN relaxation, 4 runs (6 atoms, 441 k-points, spin-polarised): from 41 s (4 steps) to 92 s (5 steps) on 4 vCPUs (AMD EPYC), summing to 4.2 min.", "r²SCAN relaxation, 2 runs (12 atoms, 245 k-points, spin-polarised): 78 s (3 steps) and 3.3 min (7 steps) on 16 vCPUs (AMD EPYC).", "r²SCAN relaxation (12 atoms, 600 k-points, spin-polarised, 10 steps): 7.1 min on 32 vCPUs (AMD EPYC).", "r²SCAN relaxation, with its SCF unconverged (12 atoms, 600 k-points, spin-polarised, 3 steps): 4.7 min on 16 vCPUs (Intel Xeon).", "r²SCAN single point with band energies (12 atoms, 600 k-points, bands at 193 k-points, spin-polarised): 2.8 min on 16 vCPUs (AMD EPYC).", "r²SCAN single point with density of states (12 atoms, 108 k-points, 864-point k-mesh for the density of states, spin-polarised): 55 s on 16 vCPUs (AMD EPYC).", "r²SCAN+SOC single point with density of states (12 atoms, 108 k-points, 864-point k-mesh for the density of states): 6.0 min on 16 vCPUs (AMD EPYC).", "Together these used 11 vCPU-hours."]}}